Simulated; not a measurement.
{"what": "the P 2p, Si 2p and O 1s XPS lines at a defect", "defect": "P in place of Si", "passivant": "H", "place": "3.1 Å into the Si₀.₇₅Ge₀.₂₅ from interface 1, the upper (001) face of Si₀.₇₅Ge₀.₂₅ under SiO₂", "stack": "HfO₂/SiO₂ on Si₀.₇₅Ge₀.₂₅(001)", "series": ["XPS lines: H beside an impurity on one Si site of Si₀.₇₅Ge₀.₂₅ (at Si77) in a stack of HfO₂/SiO₂ on Si₀.₇₅Ge₀.₂₅(001), by the impurity"], "model": "The clean cell has 289 atoms and is 10.9 × 10.9 Å in the plane. It repeats 16 Å of Si₀.₇₅Ge₀.₂₅, 6 Å of amorphous SiO₂, 10 Å of amorphous HfO₂ and 6 Å of amorphous SiO₂, with no vacuum. The cell is a periodic stack of 16 Å of Si₀.₇₅Ge₀.₂₅(001), at Si's r²SCAN lattice in the plane, and 10 Å of amorphous HfO₂, of about 9.5 g/cm³, with 6 Å of amorphous SiO₂ between them on each side. The alloy is ordered, and its outermost plane on each face is all Si. The channel's two faces have 24 Si–O and 4 Si–H bonds, and 2 Si–Si between their own atoms. The film has just enough oxygen to close every shell. The learned potentials NEP89 and PET-MAD melted the film and cooled it over about 160 ps, with restraints that kept the faces' chosen bonds, the layers and a small dipole, and kept it from crystallising. It was chosen from several such quenches for a clean gap and a weak field in the channel, in r²SCAN, as HfO₂/SiO₂ on Si(001), whose elements were then changed. r²SCAN made and undid 12 defects in it, to let it settle, and relaxed its atoms and its period. A real interface has many local structures, and this is only one model.", "method": "XPS binding energies by ΔSCF in VASP 6.6.1, with plane waves to 420 eV and PAW potentials, in the screened hybrid HSE06, the meta-GGA r²SCAN and the GGA PBEsol, each self-consistent. A binding energy is the total energy with one core electron taken from one atom, less the ground state's, with the atoms held. The valence electrons relax about the hole. The hole is spherical and has no spin, and the other core electrons are frozen, so there are no multiplets, spin–orbit splittings, satellites or widths. The structures were relaxed beforehand in our DFT code's HSE06. The runs have the one k-point (¼, ¼, ¼). The electron leaves the cell, and the hole's periodic images are removed by this study's own solution of Komsa and Pasquarello's model, with the layers' calculated optical permittivities. That leaves a lone hole at its nearest interface, with the thick layer on each side going on for ever, and with any layer of under 8.5 Å between them as it is. No layer has free carriers. The defect has the lowest form that a search found near its site, from starts that were built by rule or proposed by learned potentials. It's named as it was built, and its bonds show what it became. Only a few of the added and near atoms have a hole. Most near ones were picked for a bond to an added atom or for the largest change of their potential in our DFT code, so they aren't typical. Each charge has the spin that a search for lower electronic states found in our DFT code, and keeps it with the hole. Of the charges that stayed at the defect, those given are up to three that HSE06 has lowest as the Fermi level crosses the gap of Si₀.₇₅Ge₀.₂₅, with the one at its top, and the neutral one of a bare O vacancy. None under −4 was tried, and those over +4 only for some impurities and added protons. The defect's own images are removed by that model too, with static permittivities, and its cell is lined up with the clean stack at the far atoms. The PAW files are Ge_d_GW, H, Hf_sv_GW, O, P_GW and Si_GW. VASP's warning from BRMIX comes once, as a charged cell's run starts from neutral atoms' densities, and is harmless there. Where mixing didn't settle, a run went on by direct minimisation, and any error from FEXCP is that first try's.", "known_errors": "Against measurements, this study's HSE06 values (r²SCAN's at metals) were off on average by 0.32 eV (28.4%) in 55 shifts of atoms at interfaces or defects (with the right sign in 50 of the 51 of 0.3 eV or more), 0.33 eV (12.1%) in 16 shifts between layers (with the right sign in 16 of the 16 of 0.3 eV or more) and 0.42 eV (42% of a typical shift of 1 eV) in 38 lines counted from another element's or from a metal's Fermi level. Our marks are 25% with nine right signs in ten for each of the first two groups, and 0.5 eV for the third. By those, the first misses. Without GeO₂'s values, whose miss led us to change Ge's PAW file, the first group was 0.29 eV (26.6%) off, and the first misses. 49 more measured values have no calculated one. A measured peak's assignment to a bonding is itself often inferred, and some were measured on another shell, as Ga's and Ge's 3d. Of the shifts in the first two groups, Si's 36 were 0.20 eV (10.8%) off; O's 12 were 0.50 eV (32.1%) off. As a test of the frozen core, HSE06's shifts between gas molecules were set against all-electron ΔSCF in PySCF: P 2p was, on average over 2 shifts, 0.44 eV (8%) too large; Si 2p was, on average over 5 shifts, 0.26 eV (12%) too large; O 1s was, on average over 15 shifts, 0.02 eV (1%) off. In r²SCAN, a cell of twice the area moved six shifts in three clean stacks by up to 0.04 eV (4% of a shift of 1 eV), and a 4 × 4 mesh of k-points by up to 0.01. A shift between two layers includes this model's interface dipole. Its error can only be judged from the band offsets, which have the functional's own error too. In our DFT code's HSE06 its barrier for holes from amorphous HfO₂ into amorphous SiO₂, as a mean over its interfaces, is 0.54 eV (53%) under the median of 2 laboratories' measurements. Over this study's defects the size checks average 0.02, 0.03 and 0.07 eV at charges 0, ±1 and ±2 (about 9, 3 and 6% of the initial-state changes), though far-reaching forms have none. At ±3 and ±4, where few have one, the correction for the defect's images averages 0.4 eV (25%). No higher charge has one, so those are the least sure. ", "notes": ["A hole and its periodic images can pull an empty level under the filled ones, and the lowest state then has electrons in that level, which sudden photoemission need not put there. Where that happened or was likely, or the run didn't settle, the value is instead that of the state which direct minimisation reaches from the ground state's orbitals, with no empty bands, of which VASP warns. That is so in r²SCAN and PBEsol for O212 in the clean stack, O247 in the clean stack and O142 in the clean stack."], "conventions": "A shift is positive where the binding energy is higher, and counts from a layer's mean line in the clean stack: Si 2p from that of the Si₀.₇₅Ge₀.₂₅ and O 1s from that of the amorphous SiO₂ between interfaces 1 and 2. A mean line is that of the layer's regular inner atoms, with their mean initial state and the mean screening of up to three of them. A shift's initial-state part is that of the core's Kohn–Sham level in the ground state, and its final-state part is the rest, which comes from how the hole is screened. Each binding energy is calculated as a difference from the same line in a gas, and put on an absolute scale by the measured P 2p₃/₂ at 136.87 eV in PH₃ (as given in Perry, J. Am. Chem. Soc., 97, 4899, 1975, on an old scale that is probably about 0.2 eV low), Si 2p at 107.3 eV in SiH₄ (as given in Ozaki, arXiv:1607.05544, 2016) and O 1s at 539.9 eV in H₂O (as given in Huang, J. Chem. Theory Comput., 20, 7990, 2024). A shift uses no measured value. The valence edge of Si₀.₇₅Ge₀.₂₅ is its bulk's, at the layer's middle in the clean stack, in each functional's own bands, and a crystal's includes spin–orbit coupling. Its distance from this cell's last filled level is our DFT code's, with r²SCAN's for PBEsol. A measurement from the Fermi level is higher by that level's height over the edge. An IAO charge is an atom's charge in our DFT code's intrinsic atomic orbitals, in HSE06, without the hole. Atoms keep their numbers in the clean stack. A depth counts from the plane that divides two layers, which an interface's own atoms can lie on either side of. Interface 1 is the upper (001) face of Si₀.₇₅Ge₀.₂₅ under SiO₂. Interface 2 is the first interface of SiO₂ with HfO₂. Interface 3 is the second interface of SiO₂ with HfO₂. Interface 4 is the lower (001) face of Si₀.₇₅Ge₀.₂₅ under SiO₂. Added atoms follow the last. A change is an atom's binding energy with the defect, less its own in the clean stack. Places in Å count from the defect's centre, with z across the layers.", "mean_lines_of_the_clean_stack": [{"line": "Si 2p", "layer": "Si₀.₇₅Ge₀.₂₅", "inner_atoms": 48, "of_which_a_hole_counts_in_the_mean": 1, "shift_eV": "the zero", "Si 2p binding energy from the valence edge of Si₀.₇₅Ge₀.₂₅, eV": {"HSE06": 99.41, "r²SCAN": 99.54, "PBEsol": 99.83}, "standard_deviation_of_their_initial_state_shifts_in_PBEsol_eV": 0.08, "slope_of_the_layer's_initial_state_shifts_along_z_in_PBEsol_eV_per_nm": 0.04, "part of the line that is screening by the other layers, in the continuum model, eV": 0.02}, {"line": "Si 2p", "layer": "amorphous SiO₂ between interfaces 1 and 2", "inner_atoms": 9, "of_which_a_hole_counts_in_the_mean": 3, "shift_eV": {"HSE06": 3.74, "r²SCAN": 3.82, "PBEsol": 3.44}, "Si 2p binding energy from the valence edge of Si₀.₇₅Ge₀.₂₅, eV": {"HSE06": 103.14, "r²SCAN": 103.36, "PBEsol": 103.27}, "standard_deviation_of_their_initial_state_shifts_in_PBEsol_eV": 0.21, "slope_of_the_layer's_initial_state_shifts_along_z_in_PBEsol_eV_per_nm": -0.34, "part of the line that is screening by the other layers, in the continuum model, eV": -0.55}, {"line": "O 1s", "layer": "amorphous SiO₂ between interfaces 1 and 2", "inner_atoms": 14, "of_which_a_hole_counts_in_the_mean": 3, "shift_eV": "the zero", "O 1s binding energy from the valence edge of Si₀.₇₅Ge₀.₂₅, eV": {"HSE06": 532.23, "r²SCAN": 532.53, "PBEsol": 532.67}, "standard_deviation_of_their_initial_state_shifts_in_PBEsol_eV": 0.16, "slope_of_the_layer's_initial_state_shifts_along_z_in_PBEsol_eV_per_nm": -0.34, "part of the line that is screening by the other layers, in the continuum model, eV": -0.55}, {"line": "O 1s", "layer": "amorphous HfO₂", "inner_atoms": 27, "of_which_a_hole_counts_in_the_mean": 3, "shift_eV": {"HSE06": -1.34, "r²SCAN": -1.39, "PBEsol": -1.31}, "O 1s binding energy from the valence edge of Si₀.₇₅Ge₀.₂₅, eV": {"HSE06": 530.89, "r²SCAN": 531.14, "PBEsol": 531.36}, "standard_deviation_of_their_initial_state_shifts_in_PBEsol_eV": 0.23, "slope_of_the_layer's_initial_state_shifts_along_z_in_PBEsol_eV_per_nm": 0.02, "part of the line that is screening by the other layers, in the continuum model, eV": 0.01}, {"line": "Si 2p", "layer": "amorphous SiO₂ between interfaces 3 and 4", "inner_atoms": 8, "of_which_a_hole_counts_in_the_mean": 3, "shift_eV": {"HSE06": 3.93, "r²SCAN": 4.02, "PBEsol": 3.61}, "Si 2p binding energy from the valence edge of Si₀.₇₅Ge₀.₂₅, eV": {"HSE06": 103.34, "r²SCAN": 103.55, "PBEsol": 103.44}, "standard_deviation_of_their_initial_state_shifts_in_PBEsol_eV": 0.53, "slope_of_the_layer's_initial_state_shifts_along_z_in_PBEsol_eV_per_nm": -0.11, "part of the line that is screening by the other layers, in the continuum model, eV": -0.56}, {"line": "O 1s", "layer": "amorphous SiO₂ between interfaces 3 and 4", "inner_atoms": 16, "of_which_a_hole_counts_in_the_mean": 3, "shift_eV": {"HSE06": 0.05, "r²SCAN": 0.04, "PBEsol": 0.03}, "O 1s binding energy from the valence edge of Si₀.₇₅Ge₀.₂₅, eV": {"HSE06": 532.28, "r²SCAN": 532.57, "PBEsol": 532.7}, "standard_deviation_of_their_initial_state_shifts_in_PBEsol_eV": 0.33, "slope_of_the_layer's_initial_state_shifts_along_z_in_PBEsol_eV_per_nm": -0.11, "part of the line that is screening by the other layers, in the continuum model, eV": -0.55}], "the_same_atoms_in_the_clean_stack": [{"atom": "Si85", "place": "1.7 Å into the Si₀.₇₅Ge₀.₂₅ from interface 1", "bonds_angstrom": {"Si77": 2.361, "Si94": 2.367, "Si95": 2.388, "Ge80": 2.419}, "iao_charge": -0.16, "Si 2p shift, eV": {"HSE06": -0.05, "r²SCAN": -0.06, "PBEsol": -0.06}, "parts_of_PBEsol's_shift_eV": {"initial_state": -0.16, "final_state": 0.1}}, {"atom": "Si69", "place": "4.4 Å into the Si₀.₇₅Ge₀.₂₅ from interface 1", "bonds_angstrom": {"Si61": 2.362, "Si77": 2.363, "Si78": 2.369, "Ge62": 2.405}, "iao_charge": 0.03, "Si 2p shift, eV": {"HSE06": 0.14, "r²SCAN": 0.13, "PBEsol": 0.13}, "parts_of_PBEsol's_shift_eV": {"initial_state": 0.12, "final_state": 0.01}}, {"atom": "O105", "place": "0.8 Å into the amorphous SiO₂ from interface 1", "bonds_angstrom": {"Si251": 1.616, "Si94": 1.634}, "bond_angles_degrees": [132], "iao_charge": -0.91, "O 1s shift, eV": {"HSE06": -0.62, "r²SCAN": -0.63, "PBEsol": -0.61}, "parts_of_PBEsol's_shift_eV": {"initial_state": -0.12, "final_state": -0.49}}], "with_the_defect": [{"charge": "0", "net_spin_moment_mu_B": 0, "Fermi levels at which our DFT code's HSE06 has it lowest of the charges that stayed at the defect, in eV over the valence edge of Si₀.₇₅Ge₀.₂₅ where that layer comes nearest, in a gap of 0.91 eV": [0.0, 0.91], "place": "1.9 Å into the Si₀.₇₅Ge₀.₂₅ from interface 1", "new_bonds_angstrom": {"Si66–P290": 2.35, "Si69–P290": 2.33, "Si82–P290": 2.32, "Si85–P290": 2.37, "Si85–H291": 1.55}, "broken_bonds_angstrom": {"Ge80–Si85": 2.78}, "atoms_with_a_hole": [{"atom": "P290", "which": "added", "place": "3.2 Å into the Si₀.₇₅Ge₀.₂₅ from interface 1", "bonds_angstrom": {"Si82": 2.325, "Si69": 2.329, "Si66": 2.351, "Si85": 2.368}, "iao_charge": -0.05, "P 2p₃/₂ binding energy from the valence edge of Si₀.₇₅Ge₀.₂₅, eV": {"HSE06": 129.56, "r²SCAN": 129.69, "PBEsol": 129.86}}, {"atom": "Si85", "which": "bonded to the added H and P", "place": "1.3 Å into the Si₀.₇₅Ge₀.₂₅ from interface 1", "bonds_angstrom": {"H291": 1.553, "Si94": 2.363, "P290": 2.368, "Si95": 2.378}, "iao_charge": 0.03, "Si 2p shift, eV": {"HSE06": 0.33, "r²SCAN": 0.28, "PBEsol": 0.21}, "parts_of_PBEsol's_shift_eV": {"initial_state": 0.04, "final_state": 0.17}, "change_eV": {"HSE06": 0.39, "r²SCAN": 0.35, "PBEsol": 0.27}, "parts_of_PBEsol's_change_eV": {"initial_state": 0.2, "final_state": 0.07}}, {"atom": "Si69", "which": "bonded to the added P", "place": "4.5 Å into the Si₀.₇₅Ge₀.₂₅ from interface 1", "bonds_angstrom": {"P290": 2.329, "Si61": 2.367, "Si78": 2.389, "Ge62": 2.409}, "iao_charge": 0.12, "Si 2p shift, eV": {"HSE06": 0.7, "r²SCAN": 0.67, "PBEsol": 0.6}, "parts_of_PBEsol's_shift_eV": {"initial_state": 0.61, "final_state": -0.01}, "change_eV": {"HSE06": 0.56, "r²SCAN": 0.54, "PBEsol": 0.48}, "parts_of_PBEsol's_change_eV": {"initial_state": 0.49, "final_state": -0.01}}, {"atom": "O105", "which": "3.8 Å from the defect's centre", "place": "0.9 Å into the amorphous SiO₂ from interface 1", "bonds_angstrom": {"Si251": 1.615, "Si94": 1.64}, "bond_angles_degrees": [128], "iao_charge": -0.91, "O 1s shift, eV": {"HSE06": -0.79, "r²SCAN": -0.8, "PBEsol": -0.76}, "parts_of_PBEsol's_shift_eV": {"initial_state": -0.22, "final_state": -0.54}, "change_eV": {"HSE06": -0.17, "r²SCAN": -0.17, "PBEsol": -0.15}, "parts_of_PBEsol's_change_eV": {"initial_state": -0.1, "final_state": -0.05}}], "near_atoms_angstrom": {"H291": [0.09, 0.02, 1.32], "P290": [-0.08, -0.02, -1.32], "Si85": [0.97, 1.03, 0.53], "Si82": [-1.42, -1.38, 0.01], "Si69": [1.29, -1.38, -2.61], "Si90": [-3.04, -0.19, 1.21], "Si94": [3.01, 0.19, 1.38], "Si66": [-1.39, 1.39, -2.67], "Si95": [0.11, 3.02, 1.5], "Si93": [-0.64, -3.17, 1.36], "O101": [-2.63, 0.58, 2.57], "Ge80": [2.47, 2.6, -1.19], "O105": [2.61, -0.6, 2.76], "H104": [-0.43, -2.69, 2.75], "Ge74": [-2.76, -2.63, -1.52], "O106": [-0.6, 2.79, 2.95], "O220": [0.87, 0.9, 3.97], "Si160": [-0.34, 1.94, 4.29], "Si251": [2.22, 0.02, 4.2]}, "PBEsol's initial-state changes of the near atoms' lines, with no hole, eV": {"Si85 2p": 0.2, "Si82 2p": 0.42, "Si69 2p": 0.49, "Si90 2p": 0.06, "Si94 2p": -0.12, "Si66 2p": 0.47, "Si95 2p": -0.13, "Si93 2p": 0.03, "O101 1s": 0.04, "Ge80 2p": -0.45, "O105 1s": -0.1, "Ge74 2p": -0.04, "O106 1s": -0.08, "O220 1s": 0.05, "Si160 2p": -0.03, "Si251 2p": -0.03}}], "agreement_of_the_functionals_on_the_changes": {"margin": 0.1, "all methods": {"on_each_atom's_sign": {"agree": 3, "disagree": 0}, "on_each_pair's_order": {"agree": 3, "disagree": 0}}, "r²SCAN against HSE06": {"on_each_atom's_sign": {"agree": 3, "disagree": 0}, "on_each_pair's_order": {"agree": 3, "disagree": 0}, "mean_difference": -0.02, "mean_absolute_difference_as_percent_of_the_mean_size": 5.4, "mean_absolute_difference_in_changes_between_atoms_as_percent_of_their_mean_size": 5.5}, "PBEsol against HSE06": {"on_each_atom's_sign": {"agree": 3, "disagree": 0}, "on_each_pair's_order": {"agree": 3, "disagree": 0}, "mean_difference": -0.06, "mean_absolute_difference_as_percent_of_the_mean_size": 19.6, "mean_absolute_difference_in_changes_between_atoms_as_percent_of_their_mean_size": 19.2}}, "median minutes for one hole on 32 CPUs, with each functional starting from the last one's orbitals": {"PBEsol": 13.7, "r²SCAN": 11.5, "HSE06": 70.8}, "run_times": ["single points of the ground state in VASP, in PBEsol, then r²SCAN, then HSE06, 2 runs (289 to 290 atoms): 5,301 to 7,685 s each on 32 vCPUs (AMD EPYC, Intel Xeon).", "single points with a core hole in VASP, in PBEsol, then r²SCAN, then HSE06, 23 runs (289 to 290 atoms): 3,664 to 10,759 s each on 32 vCPUs (AMD EPYC, Intel Xeon).", "single points with a core hole and no empty bands in VASP, from PBEsol's ground state, in PBEsol, then r²SCAN, 3 runs (289 atoms): 1,570 to 3,064 s each on 32 vCPUs (AMD EPYC, Intel Xeon)."]}